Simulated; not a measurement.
{"material": "GaN with Gd on 8.33% of the cation sites, as a (0001) film at +2% biaxial strain", "series": ["GaN with 4 X on cation sites, in a cell of 48 formula units, as a film at +2% strain: the element X changes", "GaN with 4 Gd on cation sites, in a cell of 48 formula units, as a film: the strain changes", "GaN with n Gd on cation sites, in a cell of 48 formula units, as a film at +2% strain: the number n changes"], "method": "Plane-wave PAW DFT in our DFT code, with static nuclei, in a neutral periodic cell of 48 formula units, Ga44Gd4N48. Structures were searched with the learned potential PET-MAD, which also proposed the steps, and relaxed on r²SCAN+rVV10's forces at the k-point (¼, ¼, ¼). Values in r²SCAN, PBEsol and LDA are each relaxed again in that functional, on its own lattice, and HSE06's are single points on the r²SCAN+rVV10 structures. Energies, gaps and charges are taken on four k-points that include Γ, after a search for lower electronic states, which also tries spin in the main method, and in the others if the gap is narrow. A gap is between the last filled and the first empty level there, a defect's included. The smooth cutoff is centred at 570 eV, or 510 eV in HSE06. The film is a bulk cell with no surfaces, whose plane is held at this strain from the same composition's stress-free wurtzite phase (positive is tensile). Its height is free. The cations are in one fixed quasi-random arrangement. The 4f shell of Gd is held in the core. Coordinations are Hoppe's effective ones, with their weighted bond lengths. The layered structure is the wurtzite's own cell, relaxed with each column's mean buckling held at zero, so it needn't be a minimum. Two cells' levels are lined up by the mean electrostatic potential at their N atoms. There is no vibrational, surface or interface energy.", "known_errors": ["The checks against measurements give mean differences, for r²SCAN+rVV10 unless another method is named. Our marks were set beforehand. A value's is in brackets, and changes between compositions or stresses have to be within 50% of their size, with 80% going the right way.", "The lattice constant a, against AlScN and GaScN films: 0.8% off on 13 values (mark 1%); the changes are 31% off; 9 of 9 go the right way. This met our marks.", "The ratio c/a, against AlScN, AlBN, GaScN and ZnMgO films: 0.9% off on 20 values (mark 1.5%); the changes are 33% off; 12 of 12 go the right way. This met our marks.", "The HSE06 gap, against AlScN, AlBN, AlYN and ZnMgO films: 12% off on 13 values (mark 10%); the changes are 39% off; 7 of 8 go the right way. This missed our marks.", "The dopant's share past which rock salt is lower than wurtzite, against where it first appears in films: 33% off on 4 values (mark 25%). This missed our marks. It's 49% against 35 to 40% in AlScN, 37% against 58% in ZnMgO, and 19% against 30% in AlCrN.", "Other dopants weren't checked, nor the effects of vacancies or strain.", "VASP's r²SCAN+rVV10 differs by 1% on 7 energies (of 339 meV per formula unit on average).", "In undoped crystals, on 33 energies (of 350 meV per formula unit on average), the differences from the RPA are 3% for r²SCAN+rVV10, 5% for r²SCAN, 9% for PBEsol, 6% for LDA and 4% for HSE06.", "A doped cell's stress-free phases are searched twice, the second time harder. So a lower form may remain.", "Another quasi-random arrangement of the dopants changed 36 energies between phases by 5% on average, and 27 meV per formula unit at most."], "energy_over_the_wurtzite_phase_meV_per_formula_unit": {"layered hexagonal (held flat)": {"r²SCAN+rVV10": 423.2, "r²SCAN": 423.1, "PBEsol": 399.3, "LDA": 417.5, "HSE06": 429.4, "methods_agree_on_the_sign": "yes"}}, "lowest_of_these": {"r²SCAN+rVV10": "wurtzite", "r²SCAN": "wurtzite", "PBEsol": "wurtzite", "LDA": "wurtzite", "HSE06": "wurtzite"}, "changes": {"from": "GaN with Gd on 8.33% of the cation sites, as a (0001) film at 0% biaxial strain", "the layered hexagonal (held flat) phase's energy over the wurtzite phase's, in meV per formula unit": {"r²SCAN+rVV10": -90.1, "r²SCAN": -80.5, "PBEsol": -86.4, "LDA": -93.7, "HSE06": -81.8, "methods_agree_on_the_sign": "yes"}, "the wurtzite phase's gap, in eV": {"r²SCAN+rVV10": -0.26, "r²SCAN": -0.26, "PBEsol": -0.24, "LDA": -0.23, "HSE06": -0.3, "methods_agree_on_the_sign": "yes"}, "the wurtzite phase's last filled and first empty levels, in eV": {"HSE06": [0.14, -0.16]}}, "phases": {"wurtzite": {"search": "PET-MAD relaxed 17 starts, of which 17 kept this phase, and r²SCAN+rVV10 refined 1.", "r²SCAN+rVV10": {"a_A": 3.3, "c_A": 5.154, "c_over_a": 1.562, "mean_u": 0.385, "least_and_most_buckling_of_a_column_A": [0.43, 0.64], "volume_per_cation_site_A3": 24.3, "by_element": {"Ga": {"coordination": 4.0, "bond_A": 1.971, "bader_charge_e": 1.64}, "Gd": {"coordination": 4.1, "bond_A": 2.254, "bader_charge_e": 1.92}, "N": {"coordination": 3.8, "bond_A": 1.979, "bader_charge_e": -1.67}}, "mean_stress_in_the_plane_GPa": 7.2}, "r²SCAN": {"a_A": 3.307, "c_A": 5.167}, "PBEsol": {"a_A": 3.304, "c_A": 5.161}, "LDA": {"a_A": 3.273, "c_A": 5.114}, "gap_eV": {"r²SCAN+rVV10": 2.03, "r²SCAN": 2.03, "PBEsol": 1.59, "LDA": 1.81, "HSE06": 2.88}}, "layered hexagonal (held flat)": {"r²SCAN+rVV10": {"a_A": 3.3, "c_A": 4.906, "c_over_a": 1.487, "mean_u": 0.5, "least_and_most_buckling_of_a_column_A": [0.0, 0.0], "volume_per_cation_site_A3": 23.13, "by_element": {"Ga": {"coordination": 3.2, "bond_A": 1.898, "bader_charge_e": 1.69}, "Gd": {"coordination": 4.3, "bond_A": 2.226, "bader_charge_e": 1.9}, "N": {"coordination": 3.1, "bond_A": 1.903, "bader_charge_e": -1.7}}, "mean_stress_in_the_plane_GPa": -7.8}, "r²SCAN": {"a_A": 3.307, "c_A": 4.956}, "PBEsol": {"a_A": 3.304, "c_A": 4.907}, "LDA": {"a_A": 3.273, "c_A": 4.854}, "gap_eV": {"r²SCAN+rVV10": 1.91, "r²SCAN": 1.88, "PBEsol": 1.46, "LDA": 1.72, "HSE06": 2.72}, "last_filled_and_first_empty_levels'_shifts_from_the_wurtzite_phase_eV": {"HSE06": [0.4, 0.24]}}}, "r²SCAN+rVV10_structure_of_the_wurtzite_phase": {"cell_A": [[9.899, 0.0, 0.0], [0.0, 11.43, 0.0], [0.0, 0.0, 10.308]], "fractional_positions": {"Ga": "0.9992 0.0024 0.0002; 0.1650 0.2505 0.9986; 0.0014 0.1666 0.2514; 0.1555 0.4139 0.2467; 0.9930 0.9996 0.5016; 0.1593 0.2522 0.5016; 0.9997 0.1673 0.7500; 0.1628 0.4194 0.7538; 0.9983 0.5006 0.0003; 0.1643 0.7496 0.0000; 0.0032 0.6676 0.2515; 0.1574 0.9154 0.2464; 0.9924 0.4978 0.5018; 0.1574 0.7544 0.5018; 0.0003 0.6655 0.7500; 0.1626 0.9164 0.7564; 0.3319 0.0004 0.0043; 0.5004 0.2467 0.0048; 0.3293 0.1735 0.2477; 0.5085 0.4057 0.2518; 0.5073 0.2434 0.4970; 0.3308 0.1596 0.7541; 0.3315 0.5014 0.0109; 0.4942 0.7536 0.9946; 0.3279 0.6818 0.2487; 0.5029 0.9205 0.2461; 0.5072 0.7540 0.5067; 0.3266 0.6704 0.7519; 0.5006 0.9172 0.7547; 0.6688 0.0003 0.9998; 0.8344 0.2485 0.0005; 0.6706 0.1631 0.2502; 0.8365 0.4090 0.2514; 0.6755 0.9971 0.5004; 0.8337 0.2484 0.5006; 0.6691 0.1584 0.7500; 0.8397 0.4159 0.7520; 0.6687 0.4934 0.0016; 0.8410 0.7543 0.9979; 0.8396 0.9211 0.2507; 0.6795 0.4998 0.5042; 0.8350 0.7505 0.5050; 0.6731 0.6704 0.7543; 0.8363 0.9174 0.7512", "Gd": "0.3328 0.9993 0.4880; 0.5000 0.4123 0.7437; 0.3281 0.5049 0.4734; 0.6666 0.6684 0.2396", "N": "0.0003 0.0054 0.1890; 0.1634 0.2512 0.1874; 0.9981 0.1635 0.4425; 0.1376 0.4071 0.4331; 0.0002 0.0019 0.6928; 0.1673 0.2507 0.6939; 0.9999 0.1672 0.9399; 0.1661 0.4178 0.9462; 0.9955 0.5018 0.1896; 0.1623 0.7507 0.1885; 0.9976 0.6627 0.4430; 0.1397 0.9099 0.4334; 0.0001 0.4995 0.6926; 0.1621 0.7536 0.6930; 0.0007 0.6654 0.9394; 0.1647 0.9167 0.9471; 0.3296 0.0034 0.2007; 0.5016 0.2428 0.1934; 0.3306 0.1918 0.4342; 0.5254 0.4070 0.4465; 0.3295 0.9944 0.7071; 0.4999 0.2216 0.6844; 0.3323 0.1668 0.9453; 0.4960 0.4154 0.9615; 0.3332 0.5021 0.2085; 0.4792 0.7641 0.1797; 0.3328 0.7000 0.4369; 0.5267 0.9091 0.4335; 0.3134 0.5110 0.6922; 0.5003 0.7500 0.6986; 0.3302 0.6663 0.9431; 0.5005 0.9203 0.9439; 0.6707 0.9994 0.1890; 0.8364 0.2455 0.1912; 0.6723 0.1610 0.4399; 0.8344 0.4127 0.4412; 0.6699 0.9945 0.6920; 0.8323 0.2491 0.6917; 0.6673 0.1666 0.9413; 0.8351 0.4139 0.9415; 0.6710 0.4776 0.1881; 0.8563 0.7628 0.1851; 0.6692 0.6651 0.4578; 0.8349 0.9142 0.4414; 0.6893 0.5098 0.6929; 0.8377 0.7533 0.6956; 0.6679 0.6669 0.9509; 0.8347 0.9190 0.9403"}}, "run_times": ["one phase's search with PET-MAD, and its r²SCAN+rVV10 relaxations in our DFT code (96 atoms): 164 s on 4 vCPUs (AMD EPYC).", "one phase's search with PET-MAD, and its r²SCAN+rVV10 relaxations in our DFT code (96 atoms): 156 s on 8 vCPUs (AMD EPYC).", "one phase's r²SCAN+rVV10 relaxations in our DFT code as a clamped film, with starts and steps from PET-MAD (96 atoms): 201 s on 8 vCPUs (AMD EPYC 9755).", "one route's r²SCAN+rVV10 relaxations and elastic bands in our DFT code, with starts and steps from PET-MAD (96 atoms): 1,430 s on 8 vCPUs (Intel Xeon).", "r²SCAN+rVV10 single points in our DFT code, with a search for lower electronic states and Bader charges (96 atoms): 1,154 s on 8 vCPUs (Intel Xeon).", "the phases, bands and saddle relaxed again in r²SCAN, in our DFT code, with steps from PET-MAD (96 atoms): 880 s on 8 vCPUs (Intel Xeon).", "r²SCAN single points in our DFT code, with a search for lower electronic states (96 atoms): 408 s on 8 vCPUs (Intel Xeon).", "the phases, bands and saddle relaxed again in PBEsol, in our DFT code, with steps from PET-MAD (96 atoms): 1,536 s on 8 vCPUs (Intel Xeon).", "PBEsol single points in our DFT code, with a search for lower electronic states (96 atoms): 266 s on 8 vCPUs (Intel Xeon).", "the phases, bands and saddle relaxed again in LDA, in our DFT code, with steps from PET-MAD (96 atoms): 570 s on 8 vCPUs (AMD EPYC).", "LDA single points in our DFT code, with a search for lower electronic states (96 atoms): 225 s on 8 vCPUs (Intel Xeon).", "HSE06 single points in our DFT code, with a search for lower electronic states (96 atoms): 1,262 s on 16 vCPUs (AMD EPYC)."]}